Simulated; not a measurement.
{"material": "amorphous Si₄₃N₂₉H₂₈ at 2.331 g/cm³", "nominal_atomic_percent": {"H": 28.0, "N": 29.0, "Si": 43.0}, "how_its_cells_were_made": "Learned potentials (NEPs) cooled 6 melts of about 124 atoms (starting temperature 3400 to 4000 K) at 7.5 to 30 K/ps, at the stated density. Of several coolings of each, the amorphous one of lowest energy was annealed by the learned potential PET-MAD. The amorphous ones were 6 from NEP89. VASP, in r²SCAN+rVV10 without spin, then relaxed each glass's atoms at 0 K. Springs hindered gas molecules from forming while it was hot. The density is an input. So fast a quench leaves far more dangling bonds than a real film has, and the composition may really crystallise or unmix.", "cell": "Number 3 of 6. One cell's values scatter about the glass's.", "atoms_in_the_cell": {"H": 35, "N": 37, "Si": 54}, "structure": {"method": "A learned potential's quench, last relaxed in r²SCAN+rVV10 by our DFT code.", "cubic_cell_side_angstrom": 11.382, "positions_angstrom": {"H": [[2.23, 2.31, 4.83], [2.13, 7.9, 3.41], [7.3, 0.72, 1.87], [8.68, 9.91, 4.69], [6.87, 6.44, 1.32], [8.24, 9.06, 6.51], [8.23, 10.69, 8.22], [7.95, 6.9, 4.15], [2.56, 6.69, 7.77], [9.0, 9.41, 10.92], [11.18, 7.08, 8.16], [3.89, 9.81, 2.75], [11.04, 8.85, 8.11], [8.9, 9.32, 2.77], [9.68, 5.97, 0.47], [5.01, 5.2, 0.12], [4.78, 0.66, 3.41], [4.52, 5.3, 1.84], [8.42, 7.78, 2.45], [2.08, 1.1, 6.65], [5.66, 10.05, 4.56], [7.29, 10.07, 3.85], [5.08, 2.89, 1.91], [10.22, 0.39, 1.82], [2.23, 6.13, 1.76], [10.38, 0.46, 9.78], [11.01, 10.95, 0.36], [3.84, 8.57, 1.49], [5.72, 10.34, 2.08], [6.27, 4.18, 2.95], [10.78, 8.01, 10.37], [6.87, 2.05, 0.35], [4.16, 2.31, 6.69], [6.27, 8.07, 5.3], [3.5, 0.89, 8.53]], "N": [[9.9, 6.62, 5.89], [9.38, 4.74, 3.73], [10.77, 0.12, 4.44], [1.19, 2.21, 0.18], [8.23, 10.47, 3.97], [3.65, 8.38, 5.42], [1.28, 6.78, 5.62], [0.6, 2.29, 8.74], [8.68, 3.69, 1.26], [0.42, 2.1, 3.01], [7.18, 3.15, 6.23], [3.87, 0.94, 3.01], [2.05, 11.09, 1.31], [2.01, 9.72, 7.3], [10.49, 3.82, 10.52], [11.25, 2.29, 5.96], [8.92, 1.87, 3.49], [0.01, 4.74, 7.25], [0.02, 4.46, 1.73], [6.91, 3.64, 3.52], [3.4, 5.78, 4.09], [11.27, 9.1, 5.44], [0.11, 9.53, 2.6], [3.83, 1.37, 10.97], [2.06, 10.49, 4.36], [9.43, 2.74, 8.04], [8.8, 0.88, 6.11], [0.68, 4.43, 4.46], [8.98, 8.54, 2.06], [1.55, 11.2, 9.82], [11.18, 11.29, 7.35], [4.54, 3.23, 4.46], [2.61, 4.43, 6.43], [6.41, 1.06, 4.75], [10.99, 6.9, 3.42], [2.65, 3.57, 2.34], [4.17, 11.1, 6.2]], "Si": [[6.67, 6.73, 9.46], [0.44, 7.99, 0.05], [8.1, 0.75, 4.53], [5.81, 11.04, 5.67], [10.8, 8.02, 2.14], [10.07, 4.54, 0.64], [3.17, 5.3, 7.88], [6.34, 1.23, 8.59], [10.5, 0.75, 6.02], [8.49, 3.47, 2.97], [0.29, 9.66, 7.06], [11.01, 5.14, 3.31], [2.97, 9.93, 5.8], [0.39, 10.16, 4.17], [10.41, 1.11, 3.07], [10.32, 6.08, 7.51], [8.66, 5.83, 4.92], [5.81, 8.59, 8.3], [11.05, 3.07, 7.47], [1.14, 5.11, 5.96], [0.84, 2.72, 4.59], [5.23, 5.63, 6.88], [2.38, 9.78, 9.04], [3.18, 5.25, 2.46], [2.94, 10.92, 2.85], [2.64, 7.24, 4.62], [9.05, 3.54, 9.55], [4.27, 8.11, 0.15], [7.99, 9.21, 0.6], [5.1, 7.82, 6.2], [8.07, 1.99, 7.24], [4.0, 2.62, 2.89], [6.6, 11.05, 1.1], [3.92, 2.98, 10.23], [3.94, 4.62, 5.29], [0.64, 10.1, 1.02], [8.4, 5.53, 8.6], [3.49, 1.07, 7.07], [1.1, 3.05, 1.75], [0.69, 3.23, 10.19], [0.21, 0.59, 8.93], [4.52, 9.73, 9.86], [2.37, 7.25, 10.4], [6.2, 2.78, 4.83], [5.33, 0.4, 10.57], [7.33, 10.01, 7.24], [6.53, 7.44, 0.25], [2.2, 0.76, 11.28], [2.42, 4.79, 10.01], [5.89, 4.66, 10.43], [7.57, 3.27, 11.33], [11.17, 7.42, 5.09], [7.36, 4.84, 6.63], [5.37, 3.29, 8.58]]}}, "density": {"method": "It's an input.", "g_per_cm3": 2.33}, "pressure": {"method": "The static pressure at that density, in r²SCAN+rVV10 by our DFT code.", "known_error": "It was within 1.5 GPa of VASP's in 19 films. It depends on the quench, and isn't a prediction of a deposited film's stress.", "gpa": 1.5}, "thermal_conductivity": {"method": "Calculated by the harmonic theory of Allen and Feldman, in r²SCAN+rVV10 without spin, by our plane-wave PAW DFT code. That relaxed the cell's atoms again at its volume, to 0.003 eV/Å, and found its force constants by perturbation theory, at 500 eV and the k-point (¼, ¼, ¼). They were interpolated to 4×4×4 wavevectors, with the long-ranged forces of the Born charges. A mode's diffusivity sums its couplings to the others by the heat flux, and we gave that sum's delta function a Gaussian's standard deviation of 1.5 meV, which is four spacings of the lower half of the modes. The modes have Bose–Einstein statistics, and the structure is frozen at every temperature. Anharmonicity, the long free paths of sound waves, any electrons' heat and a film's interfaces are left out.", "known_error": "It failed its check, and can read far too low. For 17 films of silicon nitride, silicon and carbon at room temperature, it gave a median 0.7 of the measured value, and 0.4 to 1.0 for eight in ten. It told them apart no better than one constant does. Hydrogenated silicon came out at a third of the measured value, and a bulk diamond-like carbon at under a tenth. Three carbon films read 0.8 to 1.5 at room temperature, and 0.4 to 0.9 at 100 K.", "cautions": ["Some of these results are doubtful; see the notes after them."], "at_300_k_w_per_m_k": 0.769, "along_x_y_and_z_at_300_k_w_per_m_k": [0.752, 0.782, 0.774], "by_temperature_w_per_m_k": {"100 K": 0.351, "150 K": 0.51, "200 K": 0.624, "250 K": 0.707, "300 K": 0.769, "400 K": 0.852, "500 K": 0.902, "600 K": 0.934}, "notes_on_the_results": {"cautions": ["In this cell, halving or doubling the Gaussian changes the value at 100 K by 11%."]}}, "dielectric_response": {"method": "Perturbation theory in r²SCAN+rVV10 by our DFT code, on a shifted 2×2×2 mesh, with the ions' part from the harmonic modes at Γ. One soft mode can dominate that part in a cell.", "known_error": "These weren't checked against measurements, and defect levels in a quenched cell's gap can inflate them. In 16 cells the electronic constant was a median 7% above that of a method in VASP, and the static one 11%.", "electronic_dielectric_constant": 5.87, "static_dielectric_constant": 9.04, "mean_born_charges_e": {"H": -0.33, "N": -2.7, "Si": 2.06}}, "run_times": ["r²SCAN+rVV10 relaxation, perturbation theory with a field and Allen–Feldman sums in our DFT code (126 atoms): 1,038 s on 16 vCPUs (AMD EPYC)."]}